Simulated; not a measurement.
{"formula": "InAlP2", "space_group": "P-4m2", "property": "a dopant's or impurity's charge states, levels and formation energy", "of": {"defect": "Au on Al's site"}, "series": ["Guests on Al's site in InAlP2 (P-4m2)", "Au on Al's site in different crystals"], "results": {"r²SCAN": {"method": {"name": "r²SCAN supercell at one k-point, searched from several starting structures in PBEsol, corrected for its size, and set against HSE06's band edges", "program": "VASP 6.6.1 for the supercells and the alignment of the band edges, and our DFT code for the host's permittivities, gap in HSE06 and competing phases, with our own scripts for the search, the relaxations and the size correction", "known_error": "As it's run here, against 33 measured levels of 4d and 5d metals on a site (21 in Si or Ge), this method was 0.18 eV off on average, or 14% of the gap (35% at worst), and mostly too high, where guessing mid-gap is 26% off. Any that it didn't find in the gap (5) count as at its edge. That passed our mark. The tests of the method as it's run here weren't blind: the calculation, and our rules for which values count, were refined after results on those cases had been seen, though nothing was fitted to them. Formation energies were checked only for 8 interstitial 3d metals in Si, and were 0.43 eV (16%) from measured ones on average, and mostly too low.", "formation_energies": "They are VASP's, and aren't shifted to our DFT code's, since no repeat in that code gave one. Only one of the host's elements is set by our DFT code's formation energy of the host. VASP's PAW files here are lighter, and on 247 binary compounds such files' formation energies differed from our DFT code's by 2% on average, but by up to 0.6 eV an ion in oxides."}, "values": {"stable_charges": null, "transition_levels": null, "formation_energy_with_fermi_level_at_valence_band_top_eV": null, "formation_energy_with_fermi_level_in_mid_gap_eV": null}}, "HSE06": {"method": {"name": "HSE06 supercell at one k-point, with the atoms relaxed from where r²SCAN left them after a search in PBEsol, and corrected for its size", "program": "Our DFT code, after the semilocal runs in VASP 6.6.1, with our own scripts for the search, the relaxations and the size correction", "known_error": "As it's run here, against 33 measured levels of 4d and 5d metals on a site (21 in Si or Ge), this method was 0.12 eV off on average, or 10% of the gap (32% at worst), and mostly too high, where guessing mid-gap is 26% off. Any that it didn't find in the gap (6) count as at its edge. That passed our mark. The tests of the method as it's run here weren't blind: the calculation, and our rules for which values count, were refined after results on those cases had been seen, though nothing was fitted to them."}, "values": {"stable_charges": null, "transition_levels": null}}, "DD-RSH-CAM": {"method": {"name": "DD-RSH-CAM supercell at one k-point, with the atoms relaxed from where r²SCAN left them after a search in PBEsol, and corrected for its size", "program": "Our DFT code, after the semilocal runs in VASP 6.6.1, with our own scripts for the search, the relaxations and the size correction", "known_error": "As it's run here, against 31 measured levels of 4d and 5d metals on a site (21 in Si or Ge), this method was 0.17 eV off on average, or 13% of the gap (32% at worst), and mostly too high, where guessing mid-gap is 25% off. Any that it didn't find in the gap (6) count as at its edge. That passed our mark. It gave no value for 2 more. The tests of the method as it's run here weren't blind: the calculation, and our rules for which values count, were refined after results on those cases had been seen, though nothing was fitted to them."}, "values": {"stable_charges": null, "transition_levels": null}}}, "agreement": "No functional gave this defect settled charges or levels, so there are none to compare.", "explaining_quantities": {"about": "These are for the first supercell, and the charges that came out stable, except those whose energy is only an estimate. Each functional relaxes from the last one's structure, and stops once it's predicted to gain under 8 meV more (16 in r²SCAN, after its first step), so distances may be a few hundredths of an Å off its own minimum, or still the last one's. One k-point can split bonds that should be equal, by as much as 6% for a soft centre in a narrow gap, and so a splitting of that size doesn't show a real distortion. A guest's move off its site may be false too. Orbitals are Kohn–Sham ones at the supercell's one k-point, which misses the band edges, and count from that functional's own valence-band top with no correction for the cell's charge, so they aren't transition levels. The nearest atoms needn't all be bonded.", "host_band_edges_on_r²SCAN's_structure_with_the_mean_potentials_aligned": {"r²SCAN": {"valence_band_top_eV": 0.0, "conduction_band_bottom_eV": 1.92}, "HSE06": {"valence_band_top_eV": -0.27, "conduction_band_bottom_eV": 2.0}}, "r²SCAN": {"moments_and_shares": "within VASP's atomic spheres", "nearest_atoms_of_the_replaced_atom_Å": {"P": [2.39, 2.39, 2.39, 2.39]}, "by_charge": {"+1": {"is_settled": false, "nearest_atoms_Å": {"P": [2.39, 2.39, 2.47, 2.48]}, "guest_off_its_site_Å": 0.15, "largest_move_of_a_host_atom_Å": 0.19, "the_cell's_moment_μB": 1, "moment_on_the_guest_μB": 0.1, "highest_filled_orbital": {"eV": -0.17, "percent_on_the_guest": 16}, "lowest_empty_orbital": {"eV": 0.11, "percent_on_the_guest": 21}}, "0": {"is_settled": false, "nearest_atoms_Å": {"P": [2.43, 2.43, 2.44, 2.44]}, "guest_off_its_site_Å": 0.03, "largest_move_of_a_host_atom_Å": 0.18, "the_cell's_moment_μB": 0, "highest_filled_orbital": {"eV": 0.02, "percent_on_the_guest": 19}, "lowest_empty_orbital": {"eV": 0.39, "percent_on_the_guest": 32}}, "-1": {"is_settled": false, "nearest_atoms_Å": {"P": [2.44, 2.44, 2.46, 2.46]}, "guest_off_its_site_Å": 0.04, "largest_move_of_a_host_atom_Å": 0.12, "the_cell's_moment_μB": 1, "moment_on_the_guest_μB": 0.2, "highest_filled_orbital": {"eV": 0.34, "percent_on_the_guest": 33}, "lowest_empty_orbital": {"eV": 0.68, "percent_on_the_guest": 36}}, "-2": {"is_settled": false, "nearest_atoms_Å": {"P": [2.45, 2.45, 2.45, 2.45]}, "guest_off_its_site_Å": 0.02, "largest_move_of_a_host_atom_Å": 0.07, "the_cell's_moment_μB": 0, "highest_filled_orbital": {"eV": 0.64, "percent_on_the_guest": 38}, "lowest_empty_orbital": {"eV": 2.26, "percent_on_the_guest": 2}}}}, "HSE06": {"moments_and_shares": "Hirshfeld's and Voronoi's, in our DFT code", "nearest_atoms_of_the_replaced_atom_Å": {"P": [2.39, 2.39, 2.39, 2.39]}, "by_charge": {"+1": {"is_settled": false, "nearest_atoms_Å": {"P": [2.38, 2.39, 2.48, 2.48]}, "guest_off_its_site_Å": 0.17, "largest_move_of_a_host_atom_Å": 0.2, "the_cell's_moment_μB": 1, "moment_on_the_guest_μB": 0.14, "highest_filled_orbital": {"eV": -0.21, "percent_on_the_guest": 8}, "lowest_empty_orbital": {"eV": 0.4, "percent_on_the_guest": 13}}, "0": {"is_settled": false, "nearest_atoms_Å": {"P": [2.43, 2.43, 2.44, 2.44]}, "guest_off_its_site_Å": 0.03, "largest_move_of_a_host_atom_Å": 0.19, "the_cell's_moment_μB": 0, "highest_filled_orbital": {"eV": -0.04, "percent_on_the_guest": 10}, "lowest_empty_orbital": {"eV": 0.77, "percent_on_the_guest": 21}}, "-1": {"is_settled": false, "nearest_atoms_Å": {"P": [2.44, 2.44, 2.46, 2.46]}, "guest_off_its_site_Å": 0.04, "largest_move_of_a_host_atom_Å": 0.13, "the_cell's_moment_μB": 1, "moment_on_the_guest_μB": 0.26, "highest_filled_orbital": {"eV": 0.29, "percent_on_the_guest": 20}, "lowest_empty_orbital": {"eV": 1.05, "percent_on_the_guest": 24}}, "-2": {"is_settled": false, "nearest_atoms_Å": {"P": [2.45, 2.45, 2.46, 2.46]}, "guest_off_its_site_Å": 0.02, "largest_move_of_a_host_atom_Å": 0.08, "the_cell's_moment_μB": 0, "highest_filled_orbital": {"eV": 0.56, "percent_on_the_guest": 23}, "lowest_empty_orbital": {"eV": 2.65, "percent_on_the_guest": 1}}}}, "DD-RSH-CAM": {"moments_and_shares": "Hirshfeld's and Voronoi's, in our DFT code", "nearest_atoms_of_the_replaced_atom_Å": {"P": [2.39, 2.39, 2.39, 2.39]}, "by_charge": {"+1": {"is_settled": false, "nearest_atoms_Å": {"P": [2.39, 2.39, 2.48, 2.49]}, "guest_off_its_site_Å": 0.18, "largest_move_of_a_host_atom_Å": 0.21, "the_cell's_moment_μB": 1, "moment_on_the_guest_μB": 0.12, "highest_filled_orbital": {"eV": -0.22, "percent_on_the_guest": 7}, "lowest_empty_orbital": {"eV": 0.58, "percent_on_the_guest": 12}}, "0": {"is_settled": false, "nearest_atoms_Å": {"P": [2.43, 2.44, 2.45, 2.45]}, "guest_off_its_site_Å": 0.03, "largest_move_of_a_host_atom_Å": 0.2, "the_cell's_moment_μB": 0, "highest_filled_orbital": {"eV": -0.05, "percent_on_the_guest": 9}, "lowest_empty_orbital": {"eV": 0.92, "percent_on_the_guest": 20}}, "-1": {"is_settled": false, "nearest_atoms_Å": {"P": [2.45, 2.45, 2.47, 2.47]}, "guest_off_its_site_Å": 0.04, "largest_move_of_a_host_atom_Å": 0.14, "the_cell's_moment_μB": 1, "moment_on_the_guest_μB": 0.25, "highest_filled_orbital": {"eV": 0.25, "percent_on_the_guest": 18}, "lowest_empty_orbital": {"eV": 1.2, "percent_on_the_guest": 22}}, "-2": {"is_settled": false, "nearest_atoms_Å": {"P": [2.46, 2.46, 2.47, 2.47]}, "guest_off_its_site_Å": 0.02, "largest_move_of_a_host_atom_Å": 0.09, "the_cell's_moment_μB": 0, "highest_filled_orbital": {"eV": 0.52, "percent_on_the_guest": 21}, "lowest_empty_orbital": {"eV": 2.77, "percent_on_the_guest": 1}}}}}, "structure": {"host": {"relaxed_in": "r²SCAN", "relaxed_by": "our DFT code", "cell": {"a": 4.016, "c": 5.694}, "sites": [["In", "1a", 0, 0, 0], ["Al", "1c", 0.5, 0.5, 0.5], ["P", "2g", 0, 0.5, 0.2724]], "starting_structure": "a calculated one, made by putting other elements into a structure from the Materials Project or the Crystallography Open Database and relaxing it with the learned potential PET-OMat"}, "defect_in_r²SCAN": {"supercell_vectors_Å": [[-4.016, -8.033, -5.694], [4.016, -8.033, 5.694], [-8.033, 4.016, 5.694]], "the_16_nearest_atoms_from_the_guest_by_charge_Å": {"+1, not settled": [["P", 2.16, 0.01, -1.02], ["P", -2.15, 0.01, -1.04], ["P", 0.0, -2.07, 1.36], ["P", -0.02, 2.07, 1.36], ["In", 2.02, -2.0, -2.62], ["In", -2.01, -2.0, -2.66], ["In", 2.03, 2.02, -2.63], ["In", -2.0, 2.01, -2.67], ["In", 2.0, 1.99, 2.92], ["In", 2.02, -2.0, 2.92], ["In", -2.01, -2.0, 2.94], ["In", -2.01, 1.99, 2.95], ["Al", 0.02, -4.1, 0.09], ["Al", -0.01, 4.1, 0.1], ["Al", -4.15, 0.01, 0.2], ["Al", 4.18, 0.0, 0.19]], "0, not settled": [["P", 2.14, 0.0, -1.15], ["P", -2.14, 0.02, -1.15], ["P", 0.0, -2.13, 1.2], ["P", -0.02, 2.13, 1.2], ["In", 2.02, -1.99, -2.72], ["In", -2.01, -1.98, -2.75], ["In", 2.03, 2.01, -2.73], ["In", -2.01, 2.0, -2.76], ["In", 1.98, 2.0, 2.78], ["In", 2.0, -2.01, 2.78], ["In", -1.99, -2.02, 2.8], ["In", -2.0, 2.0, 2.81], ["Al", 0.02, -4.14, -0.01], ["Al", -0.02, 4.13, 0.0], ["Al", -4.14, 0.01, 0.07], ["Al", 4.15, -0.01, 0.05]], "-1, not settled": [["P", 2.12, 0.0, -1.2], ["P", -2.12, 0.01, -1.21], ["P", 0.0, -2.1, 1.28], ["P", -0.01, 2.1, 1.29], ["In", 2.03, -1.99, -2.74], ["In", 2.03, 1.99, -2.74], ["In", -2.03, -1.97, -2.76], ["In", -2.03, 1.99, -2.76], ["In", 1.97, 2.02, 2.84], ["In", -1.97, -2.02, 2.84], ["In", 1.99, -2.02, 2.83], ["In", -1.99, 2.02, 2.84], ["Al", 0.01, -4.07, 0.04], ["Al", -0.03, 4.07, 0.05], ["Al", -4.09, 0.0, 0.04], ["Al", 4.1, 0.0, 0.04]], "-2, not settled": [["P", -2.07, 0.0, -1.3], ["P", 2.07, 0.0, -1.3], ["P", 0.0, 2.06, 1.33], ["P", 0.0, -2.06, 1.33], ["In", 2.03, 1.97, -2.82], ["In", -2.05, -1.97, -2.81], ["In", 2.04, -1.98, -2.82], ["In", -2.05, 1.97, -2.82], ["Al", -0.02, 4.0, 0.05], ["Al", 0.0, -4.01, 0.06], ["In", -1.96, -2.02, 2.85], ["In", -1.97, 2.04, 2.84], ["Al", 4.02, 0.01, -0.02], ["In", 1.97, -2.04, 2.85], ["Al", -4.02, 0.0, -0.03], ["In", 1.97, 2.05, 2.85]]}}}, "notes": {"on all the methods": ["Charges from +4 to −2 were calculated, in a supercell of 48 atoms whose images lie 10.6 Å apart. There, at one mean-value k-point, away from Γ, VASP relaxed 28 defect structures with PBEsol, and then, with r²SCAN, the best at each charge that the defect held. A relaxation stops, often at its first step in the second functional, once it is predicted to gain under 4 meV more in the first or 8 meV in the second (16 after its first step), and that gain is counted. One that runs out of steps may have up to 50 meV left. The size correction (after Kumagai and Oba) uses a static permittivity of 10.9 to 11.0 by axis.", "An electron that might trap itself beside it wasn't sought.", "Only the nearest neighbours are listed, so longer bonds may be left out.", "Every value leaves out spin–orbit coupling, which in r²SCAN narrows the host's gap by 0.05 eV (3%). It is strong in the 5d shell of Au, so any level or spin that involves that shell is less sure.", "The host was relaxed with its symmetry kept. On a coarser k-mesh that both codes took, VASP's gap with the supercell's PAW files differs from our DFT code's in HSE06 by +0.003 eV (+0.1%), and in DD-RSH-CAM by +0.011 eV (+0.5%).", "DD-RSH-CAM's share of exact exchange comes from the electronic permittivity in r²SCAN, and wasn't made self-consistent. Fitted to the screening in the random-phase approximation on r²SCAN's bands, its inverse range is 1.22 Å⁻¹.", "The search can miss a lower structure. In the quickest 59 settled defects of a random sample, twelve further random starting structures at each charge that they held lowered the least energy at some Fermi level by over 0.1 eV in 8, in r²SCAN's first supercell, and by up to 1.3 eV (26% of that gap). This record's search had no such random structures.", "To scale any error here, 0.1 eV is 4.4% of this crystal's gap in HSE06. The tests and other runs of ours that the methods' notes cite mostly used earlier builds of the programs."], "on r²SCAN": ["The band edges are HSE06's, by our DFT code, 2.3 eV apart, with the top placed by VASP. Aligned by the mean electrostatic potential, HSE06's valence-band top lies 0.27 eV below r²SCAN's, and its conduction-band bottom 0.08 eV above r²SCAN's, whose gap is 1.92 eV with the supercell's settings. Unless it is said below, a deep level stays put while those edges move, so its depth changes by that edge's shift.", "The defect's levels aren't settled, since the search for a trapped hole found, as its lowest, one that has at most a quarter of its orbital on any one atom, and whose depth this method can't give.", "What follows is what came out all the same, and none of it is settled. As the Fermi level rises through the gap, the defect's charge goes from +1 to 0, then −1, then −2. (+1/0) lies 0.21 eV above the valence-band top and 2.06 eV below the conduction-band bottom. (0/−1) lies 0.77 eV above the valence-band top and 1.50 eV below the conduction-band bottom. (−1/−2) lies 1.34 eV above the valence-band top and 0.92 eV below the conduction-band bottom.", "At a charge of 0, it has 4 P at 2.44 Å, where Al had 4 P at 2.39 Å. At a charge of −1, with one unpaired electron and 34% of the atoms' spin on one Au, it has 4 P at 2.45 Å, where Al had 4 P at 2.39 Å. At a charge of +1, with one unpaired electron and 56% of the atoms' spin on one Au and three P, it has 4 P at 2.39 to 2.48 Å, where Al had 4 P at 2.39 Å. At a charge of −2, it has 4 P at 2.45 Å, where Al had 4 P at 2.39 Å.", "Formation energy, not settled: 1.49 eV with the Fermi level in mid-gap (1.65 eV at the valence-band top and −0.57 eV at the conduction-band bottom), under the conditions of growth that favour the defect most, with chemical potentials, counted from the elements at 0 K, of −0.06 eV for Au and −1.24 eV for Al, in equilibrium with solid AuP from Alexandria and solid AlP from the Materials Project. Where the energy is below zero, the defect would form until it had moved the Fermi level. These energies put the crystal 14 meV per atom above its competing phases of other formulas, which is within the functional's error, so it is taken as level with them, which narrows the chemical potentials' range or fixes them.", "At a charge of −2 the defect can capture a hole from the valence-band top, which frees 1.34 eV. Its luminescence isn't settled, since its levels aren't, so these numbers are only for information. The atoms then move, by 2.1 amu^½ Å in mass-weighted distance, and give 0.16 eV to phonons, so the emission peaks at 1.18 eV. Of that relaxation, 0.05 eV is the correction for the cell's size, mostly for the ions' polarisation beyond it. The motion and its forces are only those within the cell. By the forces that set off that motion, the phonons' mean energy is 29 meV, and so the Huang–Rhys factor is 5.7. That makes the band 0.16 eV wide at half its height in the cold, and 0.23 eV at 300 K. The two states' parabolas cross 2.1 eV up, which is the classical barrier to capture without light. Any error in HSE06's gap passes into these energies.", "Where Au has a partly filled d or f shell, its levels are less sure, since r²SCAN misplaces such a shell. The spin isn't settled, since with three unpaired electrons the charge of +1 lies only about 0.10 eV higher than with one; and with two unpaired electrons the charge of 0 lies only about 0.03 eV higher than with none. No sure result came of the search for a distortion that traps a hole at a charge of 0, so a lower state at a charge of +1 may have been missed.", "These further numbers aren't settled. At a charge of +1 the search for a trapped hole found one that is bound by 0.15 eV, but only 23% of it lies on its leading atom. The distortion that traps the hole costs 0.13 eV, so that its light would peak at 1.99 eV.", "The chemical potentials rest on energies at 0 K in r²SCAN, by our DFT code, of the elements, the host and any competing phases, each relaxed within its symmetry and searched for lower magnetic states in small cells. Those phases were picked from lists of known and predicted crystals by earlier calculations and learned potentials' estimates, so one may have been missed. Unmeasured cells that seem to be only the host with a little of the guest weren't counted.", "The formation energy depends only on the difference between the two chemical potentials, and other pairs may give the same.", "The potentials depend on a compound of which our lists have no measured structure. If it isn't really so stable, the defect would usually cost less."], "on HSE06": ["The defect's levels aren't settled, since the search for a trapped hole found, as its lowest, one that has at most a quarter of its orbital on any one atom, and whose depth this method can't give. What follows is what came out all the same, and none of it is settled.", "Our DFT code then relaxed the perfect cell and ten of the defect's structures in HSE06, on the same lattice. The perfect cell's atoms hardly moved. The valence-band top and the gap of 2.27 eV are HSE06's by our DFT code for the crystal's own cell, whose atoms were relaxed likewise, but on a k-mesh and with its symmetry kept. That hardly changed the gap.", "At each structure's end our DFT code searched for a lower electronic state, with the net spin free. The atoms were held in that search, so it can miss a state that is lower only once they have moved. For the states that count it found none more than 0.03 eV lower.", "As the Fermi level rises through the gap, the defect's charge goes from +1 to 0, then −1, then −2. (+1/0) lies 0.05 eV above the valence-band top and 2.21 eV below the conduction-band bottom. (0/−1) lies 0.67 eV above the valence-band top and 1.60 eV below the conduction-band bottom. (−1/−2) lies 1.24 eV above the valence-band top and 1.03 eV below the conduction-band bottom.", "Counting from the valence-band top, the study from r²SCAN's energies, in the same gap, has (+1/0) at 0.21 eV; (0/−1) at 0.77 eV; (−1/−2) at 1.34 eV.", "At a charge of 0, it has 4 P at 2.43 Å, where Al had 4 P at 2.39 Å. At a charge of +1, with one unpaired electron and 54% of the atoms' spin on three P and one Au, it has 4 P at 2.38 to 2.48 Å, where Al had 4 P at 2.39 Å. At a charge of −1, with one unpaired electron and 58% of the atoms' spin on one Au and three P, it has 4 P at 2.45 Å, where Al had 4 P at 2.39 Å. At a charge of −2, it has 4 P at 2.46 Å, where Al had 4 P at 2.39 Å.", "The defect's own relaxation in HSE06 gained 0.02 eV at +4, 0.01 eV at +3, 0.01 eV at +2, 0.01 eV at +1, 0.00 eV at 0, 0.00 eV at −1 and 0.01 eV at −2.", "At a charge of −2 the defect can capture a hole from the valence-band top, which frees 1.24 eV. Its luminescence isn't settled, since its levels aren't, so these numbers are only for information. The atoms then move, by 2.1 amu^½ Å in mass-weighted distance, and give 0.19 eV to phonons, so the emission peaks at 1.05 eV. Of that relaxation, 0.06 eV is the correction for the cell's size, mostly for the ions' polarisation beyond it. The motion and its forces are only those within the cell. By the forces that set off that motion, the phonons' mean energy is 29 meV, and so the Huang–Rhys factor is 6.5. That makes the band 0.17 eV wide at half its height in the cold, and 0.24 eV at 300 K. The two states' parabolas cross 1.5 eV up, which is the classical barrier to capture without light. Any error in HSE06's gap passes into these energies.", "Where Au has a partly filled d or f shell, its levels are less sure, since its starting structures and spins come from semilocal functionals, and a hybrid too can misplace such a shell. No sure result came of the search for a distortion that traps a hole at a charge of 0, so a lower state at a charge of +1 may have been missed."], "on DD-RSH-CAM": ["The defect's levels aren't settled, since the search for a trapped hole found, as its lowest, one that has at most a quarter of its orbital on any one atom, and whose depth this method can't give. What follows is what came out all the same, and none of it is settled.", "Our DFT code then relaxed the perfect cell and ten of the defect's structures in DD-RSH-CAM, on the same lattice. The perfect cell's atoms moved by up to 0.01 Å, which gained 0.00 eV, and the defect's structures were given the same moves beforehand. The valence-band top and the gap of 2.38 eV are DD-RSH-CAM's by our DFT code for the crystal's own cell, whose atoms were relaxed likewise, but on a k-mesh and with its symmetry kept. That hardly changed the gap. DD-RSH-CAM's share of exact exchange falls from 100% at short range to 12% at long range, which is the inverse of the crystal's electronic permittivity, and is half way between at 0.4 Å.", "At each structure's end our DFT code searched for a lower electronic state, with the net spin free. The atoms were held in that search, so it can miss a state that is lower only once they have moved. For the states that count it found none more than 0.03 eV lower.", "As the Fermi level rises through the gap, the defect's charge goes from +1 to 0, then −1, then −2. (+1/0) lies 0.14 eV above the valence-band top and 2.24 eV below the conduction-band bottom. (0/−1) lies 0.72 eV above the valence-band top and 1.66 eV below the conduction-band bottom. (−1/−2) lies 1.29 eV above the valence-band top and 1.08 eV below the conduction-band bottom.", "Counting from the valence-band top, the study from r²SCAN's energies, in HSE06's gap of 2.3 eV, has (+1/0) at 0.21 eV; (0/−1) at 0.77 eV; (−1/−2) at 1.34 eV. That puts (+1/0) 2.06 eV, (0/−1) 1.50 eV and (−1/−2) 0.92 eV below HSE06's conduction-band bottom.", "At a charge of 0, it has 4 P at 2.44 Å, where Al had 4 P at 2.39 Å. At a charge of +1, with one unpaired electron and 54% of the atoms' spin on three P and one Au, it has 4 P at 2.39 to 2.49 Å, where Al had 4 P at 2.39 Å. At a charge of −1, with one unpaired electron and 68% of the atoms' spin on one Au and four P, it has 4 P at 2.46 Å, where Al had 4 P at 2.39 Å. At a charge of −2, it has 4 P at 2.47 Å, where Al had 4 P at 2.39 Å.", "The defect's own relaxation in DD-RSH-CAM gained 0.02 eV at +4, 0.01 eV at +3, 0.01 eV at +2, 0.01 eV at +1, 0.00 eV at 0, 0.01 eV at −1 and 0.01 eV at −2.", "At a charge of −2 the defect can capture a hole from the valence-band top, which frees 1.29 eV. Its luminescence isn't settled, since its levels aren't, so these numbers are only for information. The atoms then move, by 2.2 amu^½ Å in mass-weighted distance, and give 0.19 eV to phonons, so the emission peaks at 1.10 eV. Of that relaxation, 0.06 eV is the correction for the cell's size, mostly for the ions' polarisation beyond it. The motion and its forces are only those within the cell. By the forces that set off that motion, the phonons' mean energy is 28 meV, and so the Huang–Rhys factor is 6.6. That makes the band 0.17 eV wide at half its height in the cold, and 0.24 eV at 300 K. The two states' parabolas cross 1.6 eV up, which is the classical barrier to capture without light. Any error in DD-RSH-CAM's gap passes into these energies.", "Where Au has a partly filled d or f shell, its levels are less sure, since its starting structures and spins come from semilocal functionals, and a hybrid too can misplace such a shell. No sure result came of the search for a distortion that traps a hole at a charge of 0, so a lower state at a charge of +1 may have been missed."]}, "run_times": ["HSE06 single point, with a search for lower states, in our DFT code, 2 runs (48 atoms): 176 to 178 s each on 8 vCPUs (AMD EPYC, Intel Xeon).", "HSE06 relaxation, with a search for lower states, in our DFT code, 11 runs (48 atoms): 47 to 754 s each on 8 vCPUs (AMD EPYC, Intel Xeon).", "HSE06 band edges of the host in our DFT code, 2 runs (4 atoms): 12 to 17 s each on 16 vCPUs (Intel Xeon).", "HSE06 relaxation of the host's own cell in our DFT code (4 atoms): 10 s on 8 vCPUs (Intel Xeon).", "DD-RSH-CAM single point, with a search for lower states, in our DFT code, 2 runs (48 atoms): 170 to 187 s each on 8 vCPUs (AMD EPYC, Intel Xeon).", "DD-RSH-CAM relaxation, with a search for lower states, in our DFT code, 11 runs (48 atoms): 112 to 1,381 s each on 8 vCPUs (AMD EPYC, Intel Xeon).", "DD-RSH-CAM band edges of the host in our DFT code, 2 runs (4 atoms): 14 to 15 s each on 16 vCPUs (Intel Xeon).", "DD-RSH-CAM relaxation of the host's own cell in our DFT code (4 atoms): 28 s on 8 vCPUs (Intel Xeon)."]}